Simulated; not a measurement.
{"formula": "CoCrV4O12", "space_group": "P1", "property": "phonon spectrum", "method": {"name": "harmonic phonons by finite displacements in r²SCAN+U", "program": "The DFT code for the forces and phonopy 4.13 for the dynamical matrices, with our own scripts for the force constants, their interpolation and the sums", "known_error": "In our tests of r²SCAN on magnetic insulators, mostly with a U, the highest optical frequency at Γ, without any longitudinal shift, was typically 1% from the measured one and at worst 35% (17 crystals), and the entropy, which lacks the spins' part, up to 22% too low (4). Those tests had phonopy's usual interpolation, and not this one, which hasn't been tested against measurement. It's least sure for the softest sound waves, which it can make too stiff or too soft, and so for the displacements, above all in layers, chains or molecules."}, "notes": ["The force constants are from frozen waves at 8 distinct wavevectors, on a superlattice that is at least 11 Å across.", "The LO–TO splitting is from Born charges and ε∞ found by perturbation theory with PBEsol+U, on the crystal as relaxed in PBEsol+U, with a U of 3.32 eV on Co, 2.8 eV on Cr and 2.4 eV on V, so the longitudinal modes and the highest frequency are less sure than the rest.", "The optical frequencies at Γ are without the shift of the longitudinal modes.", "The sums over the modes are given whether or not the crystal survives to each temperature, and leave out anharmonicity, thermal expansion and the spins' part.", "The forces are those of its calculated ferrimagnetic order at 0 K.", "An instability between the calculated wavevectors could be missed, as could a weak one to a uniform strain.", "The Debye temperature is that of a Debye spectrum with the same mean frequency, and can lie far from the usual one, which rests on the sound waves.", "Wavevectors q are in the reciprocal axes of the conventional cell.", "The remaining notes are on the crystal's structure and ground state.", "In our tests on oxides, the gap in r²SCAN with a U missed measured ones by 0.5 eV on average, and was about as often too wide as too narrow.", "r²SCAN+U can choose the wrong magnetic order, or give one to a crystal that really has none.", "With a U, an order of the d orbitals can distort a crystal far more than it really does."], "caution": "Some of these results are doubtful; see the notes after them.", "structure": {"cell": {"a": 5.704, "b": 6.631, "c": 6.71, "alpha": 83.75, "beta": 75.36, "gamma": 74.58}, "sites": [["Co", "1a", 0, 0, 0], ["Cr", "1a", 0.5114, 0.166, 0.8267], ["V", "1a", 0.0195, 0.8805, 0.5238], ["V", "1a", 0.0247, 0.4751, 0.1045], ["V", "1a", 0.5216, 0.2855, 0.3037], ["V", "1a", 0.5296, 0.6941, 0.7028], ["O", "1a", 0.0081, 0.704, 0.9697], ["O", "1a", 0.0202, 0.9998, 0.2969], ["O", "1a", 0.1473, 0.2652, 0.9423], ["O", "1a", 0.2201, 0.4527, 0.2677], ["O", "1a", 0.3281, 0.7467, 0.5339], ["O", "1a", 0.4297, 0.8833, 0.8766], ["O", "1a", 0.4688, 0.171, 0.544], ["O", "1a", 0.542, 0.4554, 0.81], ["O", "1a", 0.6198, 0.1245, 0.0882], ["O", "1a", 0.7311, 0.4597, 0.2471], ["O", "1a", 0.8293, 0.7022, 0.5592], ["O", "1a", 0.8856, 0.0549, 0.7122]], "relaxed_in": "r²SCAN+U (U = 2.3 eV on Co, 1 eV on Cr and 1 eV on V)", "starting_structure": "a calculated one from the Alexandria database"}, "values": {"has_imaginary_modes": false, "highest_frequency_cm-1": 1001, "optical_frequencies_at_gamma_cm-1": [82, 89, 96, 109, 126, 141, 149, 161, 173, 179, 188, 200, 201, 219, 221, 228, 238, 254, 263, 279, 288, 301, 308, 324, 337, 340, 347, 359, 366, 380, 386, 394, 411, 435, 458, 470, 524, 540, 610, 663, 669, 725, 740, 791, 814, 843, 850, 894, 902, 945, 962], "highest_longitudinal_frequency_at_gamma_cm-1": 991, "frequencies_at_zone_boundary_cm-1": {"q = (0, 1/2, 1/2)": [28, 54, 82, 84, 95, 99, 123, 138, 151, 154, 172, 174, 183, 195, 202, 208, 212, 229, 234, 249, 252, 273, 288, 292, 303, 312, 317, 320, 335, 342, 353, 364, 367, 398, 404, 417, 449, 458, 493, 529, 544, 611, 667, 669, 737, 748, 787, 810, 853, 874, 904, 917, 950, 1001], "q = (1/2, 1/2, 0)": [40, 70, 75, 88, 94, 125, 129, 143, 156, 167, 171, 183, 191, 195, 202, 218, 227, 232, 236, 248, 251, 263, 272, 287, 294, 300, 306, 316, 326, 333, 355, 370, 373, 389, 400, 415, 440, 455, 490, 512, 557, 585, 661, 727, 763, 778, 786, 842, 846, 876, 908, 916, 962, 972], "q = (1/2, 0, 1/2)": [42, 61, 74, 97, 106, 120, 123, 136, 154, 160, 170, 182, 189, 190, 203, 211, 226, 228, 237, 239, 257, 265, 274, 282, 291, 301, 310, 322, 331, 342, 355, 371, 376, 392, 404, 412, 443, 461, 491, 513, 555, 584, 652, 731, 760, 769, 818, 837, 858, 882, 889, 904, 951, 977], "q = (0, 0, 1/2)": [56, 62, 71, 76, 82, 112, 120, 123, 130, 140, 158, 168, 174, 191, 203, 212, 219, 234, 240, 241, 262, 268, 272, 285, 306, 312, 314, 322, 327, 352, 361, 370, 380, 395, 405, 413, 444, 465, 480, 528, 539, 610, 663, 669, 737, 771, 793, 826, 841, 863, 892, 939, 950, 987], "q = (0, 1/2, 0)": [56, 62, 67, 75, 79, 110, 114, 123, 135, 145, 166, 170, 191, 193, 201, 208, 224, 231, 233, 251, 258, 272, 279, 283, 301, 312, 314, 316, 326, 348, 356, 363, 377, 393, 404, 420, 446, 461, 479, 527, 537, 611, 668, 674, 731, 747, 789, 833, 848, 865, 885, 939, 963, 990], "q = (1/2, 1/2, 1/2)": [57, 66, 97, 106, 110, 127, 130, 149, 151, 163, 172, 179, 185, 195, 211, 216, 225, 230, 234, 246, 254, 258, 276, 280, 294, 304, 316, 323, 324, 344, 347, 356, 388, 393, 401, 415, 446, 455, 490, 513, 559, 581, 653, 733, 756, 773, 794, 838, 854, 871, 898, 912, 967, 977], "q = (1/2, 0, 0)": [70, 80, 84, 94, 99, 112, 121, 130, 140, 148, 163, 180, 186, 195, 199, 207, 218, 229, 233, 241, 243, 260, 270, 273, 299, 314, 320, 331, 339, 346, 355, 366, 374, 387, 400, 411, 434, 464, 490, 511, 554, 580, 658, 730, 759, 777, 830, 846, 852, 878, 892, 902, 951, 967]}, "dispersion_cm-1": {"(ζ, 0, 0)": {"ζ = 0": [0, 0, 0, 83, 89, 96, 110, 127, 142, 149, 163, 174, 180, 189, 200, 201, 219, 221, 228, 238, 254, 264, 281, 288, 301, 308, 325, 337, 343, 347, 361, 370, 380, 388, 394, 411, 442, 458, 471, 529, 540, 611, 663, 706, 725, 790, 813, 841, 850, 879, 897, 906, 945, 962], "ζ = 1/4*": [42, 48, 68, 94, 103, 113, 122, 134, 140, 149, 152, 165, 182, 190, 197, 207, 218, 223, 235, 239, 250, 256, 276, 286, 301, 317, 323, 332, 335, 349, 359, 368, 378, 384, 397, 411, 438, 461, 479, 523, 542, 599, 661, 726, 734, 786, 818, 843, 852, 881, 895, 903, 948, 964], "ζ = 1/2": [70, 80, 84, 94, 99, 112, 121, 130, 140, 148, 163, 180, 186, 195, 199, 207, 218, 229, 233, 241, 243, 260, 270, 273, 299, 314, 320, 331, 339, 346, 355, 366, 374, 387, 400, 411, 434, 464, 490, 511, 554, 580, 658, 730, 759, 777, 830, 846, 852, 878, 892, 902, 951, 967]}, "(0, ζ, 0)": {"ζ = 0": [0, 0, 0, 82, 89, 96, 110, 126, 143, 151, 162, 173, 179, 189, 201, 201, 219, 221, 227, 239, 254, 263, 279, 288, 302, 308, 324, 337, 346, 348, 360, 367, 385, 391, 395, 414, 444, 465, 474, 525, 540, 610, 668, 673, 730, 744, 792, 836, 844, 853, 902, 938, 962, 977], "ζ = 1/4*": [35, 37, 66, 77, 88, 95, 116, 123, 141, 148, 162, 173, 187, 189, 200, 209, 217, 224, 231, 246, 254, 266, 277, 286, 306, 311, 318, 328, 333, 352, 356, 366, 381, 392, 400, 418, 445, 463, 477, 526, 538, 611, 668, 673, 730, 745, 791, 834, 846, 858, 894, 938, 963, 984], "ζ = 1/2": [56, 62, 67, 75, 79, 110, 114, 123, 135, 145, 166, 170, 191, 193, 201, 208, 224, 231, 233, 251, 258, 272, 279, 283, 301, 312, 314, 316, 326, 348, 356, 363, 377, 393, 404, 420, 446, 461, 479, 527, 537, 611, 668, 674, 731, 747, 789, 833, 848, 865, 885, 939, 963, 990]}, "(0, 0, ζ)": {"ζ = 0": [0, 0, 0, 82, 89, 96, 116, 127, 141, 149, 161, 173, 180, 189, 200, 201, 219, 221, 228, 238, 258, 264, 279, 289, 303, 308, 325, 337, 341, 347, 360, 367, 384, 387, 399, 412, 439, 467, 478, 524, 540, 610, 665, 669, 737, 759, 793, 819, 845, 864, 895, 936, 947, 979], "ζ = 1/4*": [34, 39, 64, 79, 85, 98, 116, 124, 138, 148, 159, 174, 178, 190, 196, 205, 221, 227, 235, 246, 252, 268, 274, 286, 304, 313, 322, 327, 336, 346, 361, 369, 382, 391, 402, 412, 442, 468, 478, 525, 539, 610, 664, 669, 737, 765, 793, 822, 843, 863, 893, 938, 949, 983], "ζ = 1/2": [56, 62, 71, 76, 82, 112, 120, 123, 130, 140, 158, 168, 174, 191, 203, 212, 219, 234, 240, 241, 262, 268, 272, 285, 306, 312, 314, 322, 327, 352, 361, 370, 380, 395, 405, 413, 444, 465, 480, 528, 539, 610, 663, 669, 737, 771, 793, 826, 841, 863, 892, 939, 950, 987]}}, "density_of_states": {"bin_width_cm-1": 100, "percent_of_modes": [8, 19, 19, 18, 9, 5, 3, 6, 8, 6, 0]}, "mean_frequency_cm-1": 397, "mean_frequency_by_element_cm-1": {"Co": 185, "Cr": 284, "V": 385, "O": 428}, "debye_temperature_of_the_mean_frequency_K": 762, "widest_gap_cm-1": 41, "branch_groups": [{"branches": 36, "range_cm-1": [0, 420], "kinetic_energy_percent": {"O": 64, "V": 21}}, {"branches": 3, "range_cm-1": [434, 493], "kinetic_energy_percent": {"O": 76, "V": 14}}, {"branches": 2, "range_cm-1": [511, 559], "kinetic_energy_percent": {"O": 55, "V": 44}}, {"branches": 1, "range_cm-1": [580, 611], "kinetic_energy_percent": {"V": 55, "O": 45}}, {"branches": 12, "range_cm-1": [652, 1001], "kinetic_energy_percent": {"O": 78, "V": 22}}], "zero_point_energy_meV_per_atom": 73.8, "vibrational_free_energy_meV_per_atom": {"50 K": 74, "100 K": 72, "200 K": 63, "298 K": 46, "600 K": -38, "1000 K": -204}, "vibrational_entropy_J_per_K_mol_atoms": {"50 K": 1.4, "100 K": 5.0, "200 K": 12.7, "298 K": 19.2, "600 K": 33.7, "1000 K": 45.6}, "isochoric_heat_capacity_J_per_K_mol_atoms": {"50 K": 2.9, "100 K": 7.8, "200 K": 14.5, "298 K": 18.2, "600 K": 22.6, "1000 K": 24.0}, "isochoric_specific_heat_at_298_K_J_per_g_K": 0.646, "mean_on_site_force_constant_N_per_m": {"Co": 149, "Cr": 294, "V": 676, "O": 241}, "rms_displacement_along_one_axis_at_298_K_Å": {"Co": 0.091, "Cr": 0.077, "V": 0.089, "O": 0.116}, "rms_displacement_along_one_axis_at_0_K_Å": {"Co": 0.045, "Cr": 0.04, "V": 0.042, "O": 0.064}, "rms_displacement_by_axis_at_298_K_Å": {"Co": {"a": 0.098, "b": 0.082, "c": 0.088}, "Cr": {"a": 0.081, "b": 0.073, "c": 0.078}, "V": {"a": 0.083, "b": 0.091, "c": 0.09}, "O": {"a": 0.113, "b": 0.117, "c": 0.116}}}, "ground_state": {"method": "r²SCAN+U", "program": "dft", "energy_above_hull_meV_per_atom": 49, "magnetic_order": "ferrimagnetic", "kind_of_order_is_decided_in_this_method": false}, "notes_on_the_results": {"notes": ["For the interpolation, each force constant, apart from the dipoles' part, which is summed by Ewald's method, is shared among its pair's periodic images, with weights that fall as the seventh power of their distance, and the shares are then adjusted to meet Born and Huang's conditions of rotational invariance and zero stress. That leaves the modes at the superlattice's own wavevectors as they were calculated.", "The zone's boundary is listed only where a wave doubles the cell. The softest mode there has 58% of its kinetic energy on O and 42% on V. O moves furthest.", "Its d or f orbitals are ordered, and how its modes split depends on which of their states the search found.", "The dispersion's lines are in the reciprocal axes of the conventional cell, and run from Γ up to the wave that doubles the primitive cell. A point with * is interpolated, which is least sure for the lowest branches, and can make a real mode imaginary, or an imaginary one real. At ζ = 0 the longitudinal modes have their shift for that direction.", "The remaining notes are on the crystal's structure and ground state.", "The crystal's relaxation began in space group C2 with 18 atoms in the primitive cell, and didn't keep that symmetry.", "The magnetic order is undecided, since the lowest states are too close to rank with confidence."]}, "run_times": {"this_property": ["r²SCAN+U single point, 487 runs (spin-polarised): from 42 s (18 atoms, 288 k-points) to 12 min (36 atoms, 144 k-points) on 16 vCPUs, summing to 40 h.", "PBEsol+U single point, 12 runs (18 atoms, 36 k-points, spin-polarised): from 34 s (light settings) to 65 s on 4 vCPUs (Intel Xeon), summing to 9.9 min.", "PBEsol+U single point, 2 runs (18 atoms, spin-polarised): 22 s (175 k-points) and 96 s (256 k-points) on 16 vCPUs.", "PBEsol+U search for the lowest filling of the orbitals, 2 runs (18 atoms, 12 k-points, spin-polarised, light settings): 45 s to 4.1 min each on 4 vCPUs (Intel Xeon).", "PBEsol+U relaxation (18 atoms, 80 k-points, spin-polarised, 8 steps): 98 s on 16 vCPUs (Intel Xeon).", "PBEsol+U single point with band energies, 3 runs (18 atoms, 175 k-points, spin-polarised): from 18 s (bands at 15 k-points) to 95 s (bands at 298 k-points) on 16 vCPUs, summing to 2.2 min.", "PBEsol+U DFPT permittivity and Born charges with their ground state (18 atoms, 175 k-points, 288-point k-mesh for the field's response in a reduced basis, spin-polarised): 27 min on 16 vCPUs (Intel Xeon).", "phonopy, phonon spectrum and thermal properties from given force constants (18 atoms): 9 s on 4 vCPUs (AMD EPYC).", "phonopy, phonon spectrum and thermal properties from given force constants (18 atoms): 77 s on 1 vCPU (Intel Xeon).", "phonopy, phonon density of states from given force constants (18 atoms): 28 s on 1 vCPU (Intel Xeon).", "phonopy, phonon dispersion from given force constants (18 atoms): 1 s on 1 vCPU (Intel Xeon).", "Together these used 642 vCPU-hours."]}}